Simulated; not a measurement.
{"formula": "PdSeO3", "space_group": "C2/m", "property": "point defect", "of": {"defect": "interstitial Cu"}, "method": {"name": "r²SCAN+rVV10 supercell at one k-point, searched from several starting structures in PBEsol, relaxed in VASP, given its energies by single points in our DFT code, corrected for its size, and set against HSE06's band edges", "program": "VASP 6.6.1 for the supercells' structures, with our DFT code for their energies, our DFT code for the band edges and the permittivity, and pydefect 0.10.1 for the correction", "known_error": "Twenty-nine levels of Ti to Cu, nearly all in tetrahedral semiconductors, were 0.2 eV from measured ones on average, but both in gaps of over 3.5 eV were 0.8 too high; formation energies were 0.5 eV off for Schottky and Frenkel pairs, nearly all in halides, and a like calculation of neutral oxygen vacancies was 0.8 eV off. All those tests but the oxygen vacancies' had VASP's energies for the supercells, and not our DFT code's. The cells weren't relaxed again in our DFT code, which would usually change the energies only slightly."}, "notes": ["Charges from +3 to −1 were calculated, in a supercell of 50 atoms whose images lie 9.7 Å apart. There, at one mean-value k-point, away from Γ, VASP relaxed eleven defect structures with PBEsol, and then, with r²SCAN+rVV10, the best at each charge that the defect held. A relaxation stops, often at its first step in the second functional, once it is predicted to gain under 4 meV more in the first or 8 meV in the second, and that gain is counted. One that runs out of steps may have up to 50 meV left. The size correction (after Kumagai and Oba) uses a static permittivity of 5.1 to 7.6 by axis.", "By these energies the crystal can't form from O₂ at 1000 K and 1 bar (−1.10 eV for O), so, of the growths that its competing phases allow, the one that needs the least of that gas is taken, whether or not it is the best. These energies put the crystal 7 meV per atom above its competing phases of other formulas, which is within the functional's error, so it is taken as level with them, which narrows the chemical potentials' range or fixes them. From its element at 0 K, whatever else that would form, it costs 0.97 eV less.", "Where Cu has a partly filled d or f shell, its levels are less sure, since r²SCAN misplaces such a shell.", "Only its likeliest places were calculated, so a lower one may have been missed. Only the nearest neighbours are listed, so longer bonds may be left out."], "caution": "Some of these results are doubtful; see the notes after them.", "structure": {"cell": {"a": 6.582, "b": 7.082, "c": 7.017, "beta": 117.35}, "sites": [["Pd", "4e", 0.25, 0.25, 0], ["Se", "4i", 0.1691, 0, 0.3556], ["O", "4i", 0.1136, 0, 0.8655], ["O", "8j", 0.2244, 0.3083, 0.7096]], "relaxed_in": "r²SCAN+rVV10", "starting_structure": "a calculated one from the Materials Project"}, "values": {"host_band_gap_eV": 2.19, "stable_charges": [1, 0], "further_charges_may_be_stable": true, "transition_levels": [{"charges": "+1/0", "above_valence_band_eV": null, "below_conduction_band_eV": null}], "formation_energy_with_fermi_level_at_valence_band_top_eV": {"+1": 0.73, "0": null}, "formation_energy_with_fermi_level_in_mid_gap_eV": 1.82, "growth_for_these_energies": {"chemical_potentials_from_elements_at_0_K_eV": {"Cu": -0.97}, "in_equilibrium_with": ["the phases into which the crystal would decompose, in its place", "solid PdO from the Materials Project", "solid PdSe₂O₅ from the Materials Project", "solid PdSe from the Materials Project", "solid CuSe₂O₅ from the Materials Project"]}, "unpaired_electrons": {"+1": 0, "0": 1}}, "ground_state": {"method": "r²SCAN+rVV10", "program": "our DFT code", "energy_above_hull_meV_per_atom": 7, "magnetic_order": "none"}, "notes_on_the_results": {"notes": ["Aligned by the mean electrostatic potential, HSE06's valence-band top lies 0.85 eV below r²SCAN+rVV10's, and its conduction-band bottom 0.64 eV above r²SCAN+rVV10's, whose gap is 0.70 eV with the supercell's settings. Unless it is said below, a deep level stays put while those edges move, so its depth changes by that edge's shift.", "The formation energies and levels are from single points in our DFT code with r²SCAN+rVV10, at the same k-point, on the structures that VASP relaxed: the perfect cell's and the defect's at charges of +1, 0 and −1, and also as the trapped electron distorts it. The elements' energies are our DFT code's too, as the chemical potentials are. The structures, the spins, the orbitals that decide which states count and the relaxation that follows a capture are VASP's. So are r²SCAN's own gap and band edges above.", "It isn't known whether the defect can turn negative.", "At a charge of +1, it has 4 O at 2.16 to 2.44 Å and 1 Se at 2.54 Å. At a charge of 0 the defect has the localised electron. 39% of its orbital is on one Pd, with 10% on another Pd nearby. The first Pd's 4 bonds to O, of 2.00 to 2.03 Å, lengthen by 0.08 Å. Farther out, one O at 3.56 Å moves most, by 0.19 Å.", "The following capture's numbers are only for information, and aren't settled, since the energy of one of its two charges isn't. At a charge of 0 the defect can capture a hole from the valence-band top, which frees 1.68 eV. The atoms then move, by 2.5 amu^½ Å in mass-weighted distance, and give 0.34 eV to phonons, so the emission peaks at 1.35 eV. Of that relaxation, 0.08 eV is the correction for the cell's size, mostly for the ions' polarisation beyond it. The motion and its forces are only those within the cell. By the forces that set off that motion, the phonons' mean energy is 53 meV, and so the Huang–Rhys factor is 6.4. That makes the band 0.32 eV wide at half its height in the cold, and 0.36 eV at 300 K. The two states' parabolas cross 1.3 eV up, which is the classical barrier to capture without light. Any error in HSE06's gap passes into these energies.", "At a charge of 0 the electron is loosely trapped. In our tests such ones came out up to 1.1 eV deeper than in HSE06, so that charge's energy and levels aren't settled.", "These numbers aren't settled, and are only for information. With the Fermi level at the valence-band top, the formation energy came out at 2.41 eV at a charge of 0. A localised carrier's energy is from an orbital of the distorted cell without it, and moves with its band edge from r²SCAN to HSE06. Counted from the valence-band top, the runs put the level (+1/0) at 1.69 eV.", "The remaining notes are on the crystal's structure and ground state.", "In our tests on compounds of Rh, Ir, Pd, Pt or Au with oxygen or a halogen, so narrow a gap in r²SCAN+rVV10 was typically 45 to 65% narrower than HSE06's, which may itself be too wide."]}, "run_times": {"this_property": ["Our DFT code, r²SCAN single point, 2 runs (10 atoms): 7 s (64 k-points) and 10 s (288 k-points) on 4 vCPUs (AMD EPYC).", "Our DFT code, r²SCAN single point with band energies (10 atoms, 144 k-points, bands at 258 k-points): 8 s on 16 vCPUs (AMD EPYC).", "Our DFT code, r²SCAN single point with band energies, 2 runs (10 atoms, 144 k-points): 7 s (bands at 22 k-points) and 11 s (bands at 4 k-points) on 4 vCPUs.", "Our DFT code, HSE06 single point with band energies (10 atoms, 128 k-points, bands at 2 k-points): 52 s on 16 vCPUs (AMD EPYC).", "Our DFT code, r²SCAN DFPT Γ-point phonons, permittivity and Born charges with their ground state (10 atoms, 288 k-points, further k-points of its own for the field's response): 3.7 min on 16 vCPUs (Intel Xeon).", "pydefect, finite-size charge corrections, 18 runs: 2 to 5 s each on 4 vCPUs, summing to 46 s.", "Our DFT code, r²SCAN+rVV10 single point, 5 runs (1 k-point): from 19 s (50 atoms) to 43 s (51 atoms, spin-polarised) on 4 vCPUs (Intel Xeon), summing to 2.5 min.", "Our DFT code, r²SCAN+rVV10 single point with band energies, 2 runs (10 atoms, 144 k-points): 12 s (bands at 4 k-points) and 23 s (bands at 15 k-points) on 4 vCPUs (Intel Xeon).", "Its runs, timed or not, include those on the perfect crystal, and any on an element, but not those behind its hull of competing phases."]}}